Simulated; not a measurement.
{"formula": "MnSO4", "space_group": "Pmn2_1", "property": "lattice thermal conductivity", "of": {"temperature_K": 300}, "method": {"name": "the phonons' Boltzmann equation with three-phonon, four-phonon and isotope scattering but none by spins, and wave-like tunnelling between branches, on forces from r²SCAN+U", "program": "The DFT code, phono3py 4.13 and FourPhonon 1.3, with our own scripts for the force constants", "known_error": "In our test of r²SCAN near 300 K on 44 crystals that are bonded in three dimensions, it lay typically 13% above single crystals' measured values and 50% above polycrystals', and one in ten was off by a factor of 2. None of those was a metal or a magnet, or held hydrogen."}, "notes": ["The crystal is taken as perfectly ordered, and any mixing of its elements on one kind of site, as in a solid solution, would usually lower the conductivity, and greatly if their masses differ widely.", "The conductivity is a mean over directions, for the perfect lattice as it is at 0 K, whether or not that survives to this temperature.", "The force constants were fitted to the forces in 58 randomly displaced supercells, with Born charges found by perturbation theory with PBEsol+U, on the crystal as relaxed in that, with a U of 3.9 eV on Mn.", "The forces are those of the antiferromagnetic state that was calculated, at 0 K. Heat that the spins carry is left out, and so is their scattering of phonons. That scattering would lower the lattice's part, above all where the spins are disordered. In our test at 300 K, MnF₂, MnO and MnTe, and NiO and Fe₂O₃ with a U, came out at 0.7 to 1.4 times their measured conductivities, but Cr₂O₃ at 3.4 times.", "The strongest bonds set the cubic forces' share, which says little of a loosely held atom.", "The carriers' medians are weighted by the heat that each mode carries, and that of the free path needn't be the product of the other two. These medians follow whichever modes still carry the heat, so more scattering can raise them.", "Branches are counted from the lowest at each wavevector.", "The phonons' mesh has 847 wavevectors, and a listed mode's share of the heat is that of all its equivalent wavevectors together. The modes nearest Γ also stand for the longer waves that the mesh misses, so their shares, and those of the lowest frequencies, depend on the mesh.", "Tunnelling between branches is in the conductivity, and is left out of the shares of the heat and of the medians.", "An element's sites are numbered in the order in which the structure lists them.", "The heat capacity and the diffusivity too are the vibrations' alone.", "Wavevectors q are in the reciprocal axes of the conventional cell.", "The remaining notes are on the crystal's structure and ground state.", "In our tests on oxides of divalent Mn or Ni, the gap in r²SCAN with a U was mostly too narrow, by up to 1.8 eV.", "r²SCAN+U can choose the wrong magnetic order, or give one to a crystal that really has none."], "values": {"conductivity_W_per_m_K": 2.8, "conductivity_by_axis_W_per_m_K": {"a": 2.9, "b": 2.6, "c": 3.0}, "isotopically_pure_conductivity_W_per_m_K": 2.8, "conductivity_in_100_nm_grains_W_per_m_K": 2.3, "conductivity_by_axis_within_one_100_nm_grain_W_per_m_K": {"a": 2.3, "b": 2.1, "c": 2.4}, "frequency_below_which_heat_is_carried_in_100_nm_grains_cm-1": {"50%": 78, "90%": 186}, "percent_of_heat_by_the_lowest_three_branches_in_100_nm_grains": 67, "lattice_thermal_diffusivity_mm2_per_s": 1.2, "isochoric_heat_capacity_MJ_per_m3_K": 2.37, "heat_carriers": {"median_free_path_nm": 13, "median_speed_km_per_s": 2.8, "median_lifetime_ps": 4.7, "percent_of_heat_capacity_that_carries_half_the_heat": 1.0}, "frequency_below_which_heat_is_carried_cm-1": {"50%": 66, "90%": 166}, "percent_of_heat_by_frequency_cm-1": {"0 to 25": 9, "25 to 50": 27, "50 to 75": 22, "75 to 100": 12, "100 to 125": 10, "125 to 150": 7, "150 to 175": 4, "175 to 200": 2, "200 to 225": 2, "over 225": 5}, "percent_of_heat_by_branch": {"1": 22, "2": 23, "3": 28, "4": 5, "5": 6, "6": 2, "7 to 36": 14}, "modes_that_carry_the_most_heat": [{"branch": 3, "at": "q = (0, 0, 1/11)", "equivalent_wavevectors": 2, "frequency_cm-1": 37, "speed_km_per_s": 5.6, "lifetime_ps": 26, "percent_of_heat": 3.8}, {"branch": 3, "at": "q = (1/7, 0, 1/11)", "equivalent_wavevectors": 4, "frequency_cm-1": 60, "speed_km_per_s": 5.7, "lifetime_ps": 9.6, "percent_of_heat": 2.8}, {"branch": 3, "at": "q = (1/7, 1/11, 0)", "equivalent_wavevectors": 4, "frequency_cm-1": 59, "speed_km_per_s": 5.5, "lifetime_ps": 10, "percent_of_heat": 2.8}, {"branch": 2, "at": "q = (0, 1/11, 1/11)", "equivalent_wavevectors": 4, "frequency_cm-1": 29, "speed_km_per_s": 3.1, "lifetime_ps": 35, "percent_of_heat": 2.7}, {"branch": 3, "at": "q = (1/7, 0, 0)", "equivalent_wavevectors": 2, "frequency_cm-1": 48, "speed_km_per_s": 5.8, "lifetime_ps": 11, "percent_of_heat": 2.3}, {"branch": 3, "at": "q = (1/7, 1/11, 1/11)", "equivalent_wavevectors": 8, "frequency_cm-1": 66, "speed_km_per_s": 4.9, "lifetime_ps": 6.0, "percent_of_heat": 2.3}, {"branch": 1, "at": "q = (0, 1/11, 0)", "equivalent_wavevectors": 2, "frequency_cm-1": 19, "speed_km_per_s": 2.9, "lifetime_ps": 56, "percent_of_heat": 2.2}, {"branch": 2, "at": "q = (1/7, 0, 0)", "equivalent_wavevectors": 2, "frequency_cm-1": 23, "speed_km_per_s": 2.9, "lifetime_ps": 43, "percent_of_heat": 2.2}], "heat_capacity_weighted_anharmonic_linewidth_percent_of_frequency": 2.8, "cubic_forces_at_classical_thermal_displacements_percent_of_harmonic": 13, "four_phonon_percent_of_heat_carrying_phonons_scattering": 14, "tunnelling_percent_of_conductivity": 10}, "structure": {"cell": {"a": 6.218, "b": 4.739, "c": 4.711}, "sites": [["Mn", "2a", 0, 0.099, 0], ["S", "2a", 0, 0.6669, 0.4481], ["O", "2a", 0, 0.3694, 0.3668], ["O", "2a", 0, 0.6967, 0.7582], ["O", "4b", 0.1899, 0.8155, 0.3218]], "relaxed_in": "r²SCAN+U (U = 1.7 eV on Mn)", "starting_structure": "a calculated one from the Open Quantum Materials Database"}, "ground_state": {"method": "r²SCAN+U", "program": "dft", "energy_above_hull_meV_per_atom": 11, "magnetic_order": "antiferromagnetic"}, "notes_on_the_results": {"notes": ["The conductivity would be 17% higher without four-phonon scattering, and unchanged in the relaxation-time approximation.", "Our own correction for the longest sound waves, which phono3py's mesh samples poorly, gives 12% of the conductivity.", "The grains' walls are taken to scatter every phonon. The conductivity in grains includes 0.30 W/(m K) of tunnelling, which was calculated again with the walls' scattering added to the modes' widths. The values by axis within one grain include tunnelling.", "Tunnelling isn't calculated again for the mean values without four-phonon scattering and with one isotope of each element, but is held at 0.30 W/(m K).", "By the fitted force constants, the lowest optical mode at Γ is 106 cm⁻¹, moving the atoms mostly along a, with 53% of its kinetic energy on Mn, 34% on O (31% on O3) and 13% on S; and the lowest mode of the waves that double the cell, at q = (1/2, 1/2, 0), is 65 cm⁻¹, with 45% of its kinetic energy on Mn, 38% on O (21% on O3 and 15% on O2) and 17% on S. A mode can be low because its atoms are heavy, so these shares needn't show which atom is held most loosely.", "A separate calculation of its harmonic spectrum, by frozen waves, found no imaginary mode at its own wavevectors.", "The remaining notes are on the crystal's structure and ground state.", "The crystal lies 11 meV per atom above another structure of this formula, a measured one (COD 1538523) in space group Cmcm."]}, "run_times": {"this_property": ["Drawing of randomly displaced supercells: 2 s on 4 vCPUs (Intel Xeon).", "r²SCAN+U single point, 62 runs (spin-polarised): from 17 s (72 atoms, 2×2×2 k-mesh) to 82 s (120 atoms, 6 k-points) on 16 vCPUs (Intel Xeon), summing to 39 min.", "PBEsol+U single point (24 atoms, 36 k-points, spin-polarised): 20 s on 4 vCPUs (Intel Xeon).", "PBEsol+U single point (24 atoms, 140 k-points, spin-polarised): 25 s on 16 vCPUs (Intel Xeon).", "PBEsol+U relaxation (24 atoms, 36 k-points, spin-polarised, 7 steps): 13 s on 16 vCPUs (Intel Xeon).", "PBEsol+U single point with band energies, 3 runs (24 atoms, 140 k-points, spin-polarised): from 23 s (bands at 10 k-points) to 81 s (bands at 73 k-points) on 16 vCPUs (Intel Xeon), summing to 2.7 min.", "PBEsol+U DFPT permittivity and Born charges with their ground state (24 atoms, 36 k-points, further k-points of its own for the field's response, spin-polarised): 34 s on 16 vCPUs (Intel Xeon).", "phono3py and FourPhonon, phonon Boltzmann transport with three-phonon scattering and randomly sampled four-phonon processes, after a fit of force constants to given forces (12 atoms, 847 three-phonon q-points): 4.9 min on 16 vCPUs (AMD EPYC).", "Together these used 13 vCPU-hours."]}}